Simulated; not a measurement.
{"series": "O on C's site in 4H-SiC, at each charge, as a scatterer of heat", "what_changes": "the charge", "about": "These values are gathered from the members' own records, and the series may have further members that aren't given here. A pair of members is compared in the methods that have both. The methods disagree on it if two put it in opposite orders, each by more than any stated margin, and it's otherwise too close to tell if one is within that margin. Signs are counted likewise. A percentage is null where the mean size is within the margin. Agreement between methods doesn't show that they're right.", "quantities": [{"quantity": "the thermal resistivity that 1e20 defects per cm³ add at 300 K, in m K/kW", "methods_and_checks": ["Each value is from VASP's force constants in that method, our T-matrix for one defect, and phono3py's Boltzmann equation, with our own sum over the three lowest branches. HSE06 and PBEsol take part of their force constants from r²SCAN, so the three aren't independent. Scattering by free carriers is left out, and for dopants that give them the measured added resistivity is typically four times r²SCAN's. For other impurities r²SCAN's is typically off by a factor of 1.6, either way. Both missed our pass mark of 1.5. Defects nearly always lower the conductivity, so the tally of signs says little here."], "members": [{"member": "a charge of +2", "note": "It's at 2b (0.3333, 0.6667, 0.4381).", "r²SCAN": 1.95, "HSE06": 1.85, "PBEsol": 1.83}, {"member": "a charge of +1", "note": "It's at 2b (0.3333, 0.6667, 0.4381).", "r²SCAN": 2.65, "HSE06": 2.68, "PBEsol": 3.4}, {"member": "a charge of 0", "note": "It's rough in r²SCAN, for a reason that its own record gives. It's at 2b (0.3333, 0.6667, 0.4381). In r²SCAN the guest has moved 0.7 Å off the site of the C that it replaces, so it isn't a plain substitution.", "r²SCAN": 6.76, "HSE06": 4.4, "PBEsol": 4.24}], "agreement": {"all methods": {"on_each_member's_sign": {"agree": 3, "disagree": 0}, "on_each_pair's_order": {"agree": 3, "disagree": 0}}, "HSE06 against r²SCAN": {"on_each_member's_sign": {"agree": 3, "disagree": 0}, "on_each_pair's_order": {"agree": 3, "disagree": 0}, "mean_difference": -0.81, "mean_absolute_difference_as_percent_of_the_mean_size": 21.9, "mean_absolute_difference_in_changes_between_members_as_percent_of_their_mean_size": 49.7}, "PBEsol against r²SCAN": {"on_each_member's_sign": {"agree": 3, "disagree": 0}, "on_each_pair's_order": {"agree": 3, "disagree": 0}, "mean_difference": -0.63, "mean_absolute_difference_as_percent_of_the_mean_size": 29.8, "mean_absolute_difference_in_changes_between_members_as_percent_of_their_mean_size": 68.0}}}, {"quantity": "the fall in the conductivity, as a mean over directions, at 300 K with 1e20 defects per cm³, in per cent", "methods_and_checks": ["Each value is from VASP's force constants in that method, our T-matrix for one defect, and phono3py's Boltzmann equation, with our own sum over the three lowest branches. HSE06 and PBEsol take part of their force constants from r²SCAN, so the three aren't independent. Scattering by free carriers is left out, and for dopants that give them the measured added resistivity is typically four times r²SCAN's. For other impurities r²SCAN's is typically off by a factor of 1.6, either way. Both missed our pass mark of 1.5. Defects nearly always lower the conductivity, so the tally of signs says little here."], "members": [{"member": "a charge of +2", "note": "It's at 2b (0.3333, 0.6667, 0.4381).", "r²SCAN": 44.5, "HSE06": 45.6, "PBEsol": 43.2}, {"member": "a charge of +1", "note": "It's at 2b (0.3333, 0.6667, 0.4381).", "r²SCAN": 52.2, "HSE06": 54.9, "PBEsol": 58.5}, {"member": "a charge of 0", "note": "It's rough in r²SCAN, for a reason that its own record gives. It's at 2b (0.3333, 0.6667, 0.4381). In r²SCAN the guest has moved 0.7 Å off the site of the C that it replaces, so it isn't a plain substitution.", "r²SCAN": 73.6, "HSE06": 66.6, "PBEsol": 63.7}], "agreement": {"margin": 1.0, "all methods": {"on_each_member's_sign": {"agree": 3, "disagree": 0}, "on_each_pair's_order": {"agree": 3, "disagree": 0}}, "HSE06 against r²SCAN": {"on_each_member's_sign": {"agree": 3, "disagree": 0}, "on_each_pair's_order": {"agree": 3, "disagree": 0}, "mean_difference": -1.07, "mean_absolute_difference_as_percent_of_the_mean_size": 6.3, "mean_absolute_difference_in_changes_between_members_as_percent_of_their_mean_size": 33.3}, "PBEsol against r²SCAN": {"on_each_member's_sign": {"agree": 3, "disagree": 0}, "on_each_pair's_order": {"agree": 3, "disagree": 0}, "mean_difference": -1.63, "mean_absolute_difference_as_percent_of_the_mean_size": 10.3, "mean_absolute_difference_in_changes_between_members_as_percent_of_their_mean_size": 55.7}}}, {"quantity": "the guest's mean stiffness against being moved alone, as a change in per cent from that of the atom that it replaces", "methods_and_checks": ["Each value is from VASP's force constants in that method, our T-matrix for one defect, and phono3py's Boltzmann equation, with our own sum over the three lowest branches. HSE06 and PBEsol take part of their force constants from r²SCAN, so the three aren't independent. Scattering by free carriers is left out, and for dopants that give them the measured added resistivity is typically four times r²SCAN's. For other impurities r²SCAN's is typically off by a factor of 1.6, either way. Both missed our pass mark of 1.5."], "members": [{"member": "a charge of +2", "note": "It's at 2b (0.3333, 0.6667, 0.4381).", "r²SCAN": -67.0, "HSE06": -66.0, "PBEsol": -67.0}, {"member": "a charge of +1", "note": "It's at 2b (0.3333, 0.6667, 0.4381).", "r²SCAN": -55.0, "HSE06": -55.0, "PBEsol": -65.0}, {"member": "a charge of 0", "note": "It's rough in r²SCAN, for a reason that its own record gives. It's at 2b (0.3333, 0.6667, 0.4381). In r²SCAN the guest has moved 0.7 Å off the site of the C that it replaces, so it isn't a plain substitution.", "r²SCAN": -43.0, "HSE06": -44.0, "PBEsol": -50.0}], "agreement": {"margin": 2.0, "all methods": {"on_each_member's_sign": {"agree": 3, "disagree": 0}, "on_each_pair's_order": {"agree": 2, "disagree": 0, "too_close_to_tell": 1}}, "HSE06 against r²SCAN": {"on_each_member's_sign": {"agree": 3, "disagree": 0}, "on_each_pair's_order": {"agree": 3, "disagree": 0}, "mean_difference": 0.0, "mean_absolute_difference_as_percent_of_the_mean_size": 1.2, "mean_absolute_difference_in_changes_between_members_as_percent_of_their_mean_size": 8.3}, "PBEsol against r²SCAN": {"on_each_member's_sign": {"agree": 3, "disagree": 0}, "on_each_pair's_order": {"agree": 2, "disagree": 0, "too_close_to_tell": 1}, "mean_difference": -5.67, "mean_absolute_difference_as_percent_of_the_mean_size": 10.3, "mean_absolute_difference_in_changes_between_members_as_percent_of_their_mean_size": 41.7}}}]}